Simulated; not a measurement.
{"formula": "Ba8Mn3N8", "space_group": "C2/m", "property": "magnetic ground state among collinear orders", "method": {"name": "r²SCAN", "program": "dft", "known_error": "On metals of V to Ni other than oxides and halides in our tests, it told rightly whether a magnet has a net moment or is an antiferromagnet in 82 of 96, made strong magnets' net moments 14% too large on average, and gave moments to 13 of 22 that have no magnetic order. Its competing phases and elements may have used any of our builds. Put on one zero, their energies agreed within 0.13 meV per atom in nine of ten, but about one magnetic run in fifty ended in another state."}, "notes": ["The moments are spins alone, and a site's is that within a sphere whose radius is about 0.4 of its atom's shortest bond.", "A label such as Mn1 counts that element's sites, in the structure's order.", "Moments that are too large can reverse the polarisation's sign, as they do in iron.", "In our tests r²SCAN made most magnetic metals' net moments too large, a few by over half. A weak moment can be several times too large, and even a large one may not be real."], "caution": "Some of these results are doubtful; see the notes after them.", "values": {"magnetic_order": "ferrimagnetic", "kind_of_order_is_decided_in_this_method": true, "net_moment_μB_per_formula_unit": 0.36, "magnetisation_T": 0.01, "site_moments_μB": {"Mn1": 3.02, "Mn2": -1.01, "N1": -0.06, "N2": 0.05, "N3": 0.08}, "spin_polarisation_at_fermi_level_percent": -78, "list_of_orders": [{"order": "parallel spins on Mn1 with Mn2 opposed", "energy_meV_per_magnetic_atom": -15.8}, {"order": "spins opposed in none of the Mn1–Mn1 pairs at 5.60 Å, all at 7.98 Å and all at 10.41 Å", "energy_meV_per_magnetic_atom": -7.5}, {"order": "spins opposed in none of the Mn1–Mn1 pairs at 5.60 Å, all at 7.98 Å and none at 10.41 Å", "energy_meV_per_magnetic_atom": -3.6}, {"order": "parallel spins", "energy_meV_per_magnetic_atom": 0}, {"order": "spins opposed in all of the Mn1–Mn1 pairs at 5.60 Å, none at 7.98 Å and half at 10.41 Å", "energy_meV_per_magnetic_atom": 64}]}, "structure": {"cell": {"a": 20.058, "b": 5.597, "c": 7.983, "beta": 106.91}, "sites": [["Ba", "4i", 0.0982, 0, 0.4576], ["Ba", "4i", 0.1679, 0, 0.9636], ["Ba", "4i", 0.2993, 0, 0.6944], ["Ba", "4i", 0.4697, 0, 0.2413], ["Mn", "2a", 0, 0, 0], ["Mn", "4i", 0.3125, 0, 0.2974], ["N", "4i", 0.023, 0, 0.7897], ["N", "4i", 0.2319, 0, 0.333], ["N", "4i", 0.32, 0, 0.0918], ["N", "4i", 0.387, 0, 0.4759]], "relaxed_in": "r²SCAN", "starting_structure": "a calculated one from the Materials Project"}, "ground_state": {"method": "r²SCAN", "program": "dft", "energy_above_hull_meV_per_atom": 49}, "notes_on_the_results": {"notes": ["By their coarse meshes of k-points, the list's energies can be several meV off.", "The polarisation is averaged over about 0.1 eV, and is negative since it favours the minority spin.", "Spins are parallel out to 5.60 Å, and opposed in all of the Mn1–Mn2 pairs at 5.73 Å and in all at 6.02 Å.", "This is the lowest state found from 26 collinear starts. The list's distances and energies, per Mn, are from rougher runs with fewer k-points, on one structure close to the final one. With the two compared states relaxed and with the full k-points, the best other state whose large spins aren't parallel (spins opposed in all of the pairs at 5.60 Å, none at 7.98 Å and half at 10.41 Å) lies 39 meV per Mn higher. The list leaves out further states, from +3.1 up.", "Without a U, r²SCAN may turn an insulating nitride with moments into a metal: in our tests HSE06 opened a gap of over 0.3 eV in 12 of 40 such metals."]}}